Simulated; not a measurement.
{"formula": "Cu2MgSiTeSe3", "space_group": "Cm", "property": "point defect", "of": {"defect": "Se vacancy", "site": ["Se", "2a", 0.885, 0, 0.7397]}, "method": {"name": "r²SCAN supercell at one k-point, searched from several starting structures in PBEsol, corrected for its size, and set against HSE06's band edges", "program": "VASP 6.6.1, with our DFT code for the band edges and the permittivity, and pydefect 0.10.1 for the correction", "known_error": "Seven anion vacancies' levels were 0.6 eV from measured ones on average; formation energies were 0.5 eV off for Schottky and Frenkel pairs, nearly all in halides, and a like calculation of neutral oxygen vacancies was 0.8 eV off."}, "notes": ["The remaining notes are on the crystal's structure and ground state.", "r²SCAN puts Cu's and Ag's filled d levels too high, so such a compound's gap is typically 0.6 to 1.1 eV too narrow, and can close."], "caution": "Some of these results are doubtful; see the notes after them.", "values": {"host_band_gap_eV": 1.78, "stable_charges": [2, 0], "further_charges_may_be_stable": true, "transition_levels": [{"charges": "+2/0", "above_valence_band_eV": 0.31, "below_conduction_band_eV": 1.46}], "formation_energy_with_fermi_level_at_valence_band_top_eV": {"+2": 1.46, "+1": 2.17, "0": 2.09}, "formation_energy_with_fermi_level_in_mid_gap_eV": 2.09, "growth_for_these_energies": {"favours_the_defect": "most", "chemical_potentials_from_elements_at_0_K_eV": {"Se": -0.62}, "in_equilibrium_with": ["the phases into which the crystal would decompose, in its place", "solid Cu₄Si from our own calculations", "solid Cu₃SiSe₄ from OQMD", "solid SiSe₂ (structure by analogy)"]}, "capture_of_a_carrier": {"charge_before": 2, "captures": "electron", "zero_phonon_line_eV": 1.07, "relaxation_energy_eV": 0.18, "mean_phonon_energy_meV": 28, "huang_rhys_factor": 6.2, "classical_barrier_to_nonradiative_capture_eV": 1.15, "emission_peak_if_radiative_eV": 0.9, "emission_width_at_300_K_eV": 0.23}}, "structure": {"cell": {"a": 8.221, "b": 8.182, "c": 6.846, "beta": 125.95}, "sites": [["Cu", "4b", 0, 0.2374, 0], ["Mg", "2a", 0.4959, 0, 0.4671], ["Si", "2a", 0.9797, 0, 0.4823], ["Te", "2a", 0.3571, 0, 0.7535], ["Se", "2a", 0.885, 0, 0.7397], ["Se", "4b", 0.3611, 0.2746, 0.2292]], "relaxed_in": "r²SCAN", "starting_structure": "a calculated one from the Open Quantum Materials Database"}, "ground_state": {"method": "r²SCAN", "program": "our DFT code", "energy_above_hull_meV_per_atom": 49, "magnetic_order": "none"}, "notes_on_the_results": {"notes": ["Charges from +2 to 0 were calculated, in a supercell of 48 atoms whose images lie 10.7 Å apart. There, at one mean-value k-point, away from Γ, VASP relaxed eight defect structures with PBEsol, and then, with r²SCAN, the best at each charge that the defect held. A relaxation stops, often at its first step in the second functional, once it is predicted to gain under 4 meV more in the first or 8 meV in the second, and that gain is counted. One that runs out of steps may have up to 50 meV left. The size correction (after Kumagai and Oba) uses a static permittivity of 9.5 to 10.0 by axis. Of two sites it is on the one that is lowest at a charge of +2, by 0.25 eV in PBEsol. Its other charges were started only there, and on another site its levels may differ.", "Aligned by the mean electrostatic potential, HSE06's valence-band top lies 0.58 eV below r²SCAN's, and its conduction-band bottom 0.08 eV above r²SCAN's, whose gap is 1.12 eV with the supercell's settings. These values leave out spin–orbit coupling, which narrows the ground state's gap by 0.04 eV. Unless it is said below, a deep level stays put while those edges move, so its depth changes by that edge's shift.", "The level (+2/0) takes more than one electron at once (negative U), and there the charge +1 lies 0.39 eV higher.", "At a charge of +2, one Mg atom nearby moves 1.3 Å away from the site, and then has 2 Se at 2.54 Å, 1 Te at 2.73 Å and 2 Cu at 2.90 Å. At a charge of 0, its nearest Si (at first 2.31 Å away) moves about 0.35 Å inwards, its 2 nearest Cu (at first 2.42 Å away) move about 0.6 Å outwards, and its nearest Mg (at first 2.59 Å away) moves about 0.45 Å inwards.", "These energies put the crystal 49 meV per atom above its competing phases of other formulas, so it is taken as level with them, which narrows the chemical potentials' range or fixes them.", "At a charge of +2 the defect can capture an electron from the conduction-band bottom, which frees 1.07 eV. The atoms then move, by 2.5 amu^½ Å in mass-weighted distance, and give 0.18 eV to phonons, so the emission peaks at 0.90 eV. Of that relaxation, 0.05 eV is the correction for the cell's size, mostly for the ions' polarisation beyond it. The motion and its forces are only those within the cell. By the forces that set off that motion, the phonons' mean energy is 28 meV, and so the Huang–Rhys factor is 6.2. That makes the band 0.17 eV wide at half its height in the cold, and 0.23 eV at 300 K. The two states' parabolas cross 1.1 eV up, which is the classical barrier to capture without light. Any error in HSE06's gap passes into these energies. This capture is at the level (+2/+1), 0.71 eV above the valence-band top and 1.07 eV below the conduction-band bottom. That isn't among the levels above, since the state at a charge of +1 misses being stable by 0.39 eV where it comes nearest. In that state, with one unpaired electron and 73% of the atoms' spin on one Si, two Cu, one Te and two Se, one Si atom nearby moves 1.5 Å away from the site, and then has 2 Se at 2.33 Å, 2 Cu at 2.52 Å and 1 Te at 2.56 Å. Stiff modes rule the phonons' mean energy, so the Huang–Rhys factor is a lower bound. In our tests in GaN, this method's emission peaks were 0.15 to 0.9 eV too low.", "No run was made at a negative charge, since the search stops where PBEsol shows no level of the defect's own for more electrons, so such a state isn't ruled out.", "A separate search, for the crystal's doping limits, found this defect lower, with a formation energy at the valence-band top of 5.27 eV at a charge of −2, though perhaps on another site. So a stable charge or a level may be missing or wrong here.", "The level (+2/0) lies inside r²SCAN's own valence band, and would leave the gap if it moved with that edge to HSE06's. Only the nearest neighbours are listed, so longer bonds may be left out."]}, "run_times": {"this_property": ["Our DFT code, r²SCAN single point (8 atoms, 60 k-points): 10 s on 4 vCPUs (AMD EPYC).", "Our DFT code, HSE06 single point with band energies (8 atoms, 75 k-points, bands at 4 k-points): 1.7 min on 16 vCPUs (AMD EPYC).", "Our DFT code, r²SCAN single point with band energies (8 atoms, 5×5×5 k-mesh, bands at 4 k-points): 16 s on 4 vCPUs (AMD EPYC).", "Our DFT code, r²SCAN DFPT Γ-point phonons, permittivity and Born charges with their ground state (8 atoms, 128 k-points, 432-point k-mesh for the density and further k-points of its own for the field's response): 2.3 min on 16 vCPUs (AMD EPYC).", "pydefect, finite-size charge corrections, 9 runs: 2 s each on 4 vCPUs (Intel Xeon), summing to 18 s.", "Its runs, timed or not, include those on the perfect crystal, and any on an element, but not those behind its hull of competing phases."]}}